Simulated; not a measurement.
{"formula": "Li5BiO5", "space_group": "C2/m", "property": "relaxed structure and formation energy", "method": {"name": "r²SCAN", "program": "dft", "known_error": "On oxides and halides in our tests, it missed measured formation enthalpies by 0.07 eV per atom and volumes by 1% on average. Its competing phases and elements may have used any of our builds. Put on one zero, their energies agreed within 0.13 meV per atom in nine of ten, but about one magnetic run in fifty ended in another state."}, "notes": ["The values with spin–orbit coupling rest on a further run, with no atom moved. All the others leave it out. In our tests on four compounds of Pb, formation energies lay 0.12 eV per atom below measured enthalpies on average without the coupling, and 0.03 below with it.", "The hull is built from a list of measured and predicted phases of these elements, in the same method. Most of those were relaxed by a learned potential and then loosely by DFT, which in a few left the potential's cell as it was.", "Without spin–orbit coupling, which lowers free atoms of Tl, Pb, Bi and Po, the cohesive energy is too high.", "A label such as Li1 counts that element's sites, in the structure's order.", "The formation energy is relative to bcc Li, rhombohedral Bi and O₂ molecules.", "The gap in r²SCAN is typically 20 to 30% too narrow, by our tests."], "values": {"formation_energy_eV_per_atom": -1.772, "energy_above_hull_meV_per_atom": 0, "cohesive_energy_eV_per_atom": 3.99, "band_gap_eV": 2.13, "gap_is_direct": false, "least_direct_gap_eV": 2.52, "density_g_per_cm3": 4.65, "volume_Å3_per_atom": 10.51, "magnetic_order": "none", "formation_energy_with_spin_orbit_eV_per_atom": -1.729, "band_gap_with_spin_orbit_eV": 2.16, "least_direct_gap_with_spin_orbit_eV": 2.56, "dimensions_of_bonding": 3, "is_polar": false, "nearest_neighbours_Å": {"Li–O": 1.92, "Bi–O": 2.07}, "neighbours": {"Li1": "4 O (2 at 1.98 and 2 at 2.19 Å) [LiO₄ square, uneven bonds]", "Li2 and Li3": "5 O at 1.92 to 2.38 Å [LiO₅ square pyramid]", "Bi": "6 O (2 at 2.07, 2 at 2.08 and 2 at 2.10 Å) [BiO₆ octahedron]", "O1": "2 Bi at 2.10 Å and 4 Li (2 at 2.27 and 2 at 2.38 Å)", "O2": "5 Li at 1.92 to 2.13 Å and 1 Bi at 2.08 Å", "O3": "5 Li at 1.94 to 2.19 Å and 1 Bi at 2.07 Å"}, "shortest_distances_of_other_pairs_Å": {"Li–Li": 2.67, "Li–Bi": 2.89}, "lowest_mixture_of_other_formulas": [{"formula": "Li7BiO6", "space_group": "P1", "share_of_atoms": 0.636, "formation_energy_eV_per_atom": -1.826, "structure_is_from": "the Materials Project"}, {"formula": "Li3BiO4", "space_group": "P4_2/mnm", "share_of_atoms": 0.364, "formation_energy_eV_per_atom": -1.675, "structure_is_from": "the Materials Project"}], "energy_above_that_mixture_meV_per_atom": 0}, "measured": ["Measured on Li5BiO5 (Cm): volume 10.52 Å³/atom (diffraction)."], "structure": {"cell": {"a": 9.83, "b": 4.196, "c": 5.944, "beta": 109.45}, "sites": [["Li", "2a", 0, 0, 0], ["Li", "4i", 0.2878, 0, 0.1564], ["Li", "4i", 0.3111, 0, 0.64], ["Bi", "2c", 0, 0, 0.5], ["O", "2d", 0, 0.5, 0.5], ["O", "4i", 0.1492, 0, 0.3212], ["O", "4i", 0.1642, 0, 0.8259]], "relaxed_in": "r²SCAN", "before_relaxation": {"source": "a calculated one from the Materials Project", "space_group": "Cm", "cell": {"a": 10, "b": 4.274, "c": 6.054, "beta": 109.73}, "sites": [["Li", "2a", 0, 0, 0], ["Li", "2a", 0.019, 0, 0.4755], ["Li", "2a", 0.3065, 0, 0.6408], ["Li", "2a", 0.5984, 0, 0.7947], ["Li", "2a", 0.6244, 0, 0.2776], ["Bi", "2a", 0.3119, 0, 0.1396], ["O", "2a", 0.1462, 0, 0.8121], ["O", "2a", 0.1628, 0, 0.3182], ["O", "2a", 0.4594, 0, 0.9575], ["O", "2a", 0.4789, 0, 0.4637], ["O", "2a", 0.814, 0, 0.1472]]}}, "notes_on_the_results": {"notes": ["DFT reaches this structure both by itself and after a learned potential has taken the relaxation's first steps. No distortion of lower symmetry was looked for, except any that an order of spins or orbitals brings, so the crystal may be unstable against one.", "The crystal's relaxation began in space group Cm with 11 atoms in the primitive cell, and ended within 0.03 Å of the higher symmetry of space group C2/m.", "Through its 4 O, Li1 shares edges with 2 Li and 2 Bi, and corners with 12 Li (Li–O–Li 99 to 177°). Through its 5 O, Li2 shares edges with 6 Li and 2 Bi, and corners with 7 Li (Li–O–Li 99 to 180°) and 2 Bi. Through its 5 O, Li3 shares edges with 5 Li and 3 Bi, and corners with 9 Li (Li–O–Li 99 to 180°). Through its 6 O, Bi shares edges with 12 Li, and corners with 4 Li and 2 Bi (Bi–O–Bi 180°).", "Another structure of this formula, one from our own calculations in space group P-1, lies 5 meV per atom below the crystal, which counts as a tie, and has nearly the same volume.", "The relaxed crystal is itself among the listed phases, one from the Materials Project, and the Materials Project or the COD lists a sample in that entry's space group, which needn't be the relaxed crystal's.", "No moments survive from a start with parallel spins.", "The band gap is indirect, from the zone-boundary point k = (1, 0, 0) to Γ. The least direct gap lies at Γ. Here k is in the reciprocal axes of the conventional cell."]}, "run_times": {"relaxation_and_ground_state": ["r²SCAN single point, 4 runs (11 atoms): from 6 s (50 k-points) to 12 s (360 k-points) on 4 vCPUs (AMD EPYC), summing to 41 s.", "r²SCAN relaxation, 2 runs (11 atoms): 10 s (50 k-points, 6 steps) and 19 s (100 k-points, 8 steps) on 4 vCPUs (AMD EPYC).", "r²SCAN single point with band energies (11 atoms, 100 k-points, bands at 154 k-points): 8 s on 16 vCPUs (AMD EPYC).", "r²SCAN single point with band energies (11 atoms, 100 k-points, bands at 18 k-points): 7 s on 4 vCPUs (AMD EPYC).", "r²SCAN+SOC single point with band energies (11 atoms, 50 k-points, bands at 11 k-points): 7 s on 16 vCPUs (AMD EPYC).", "Together these used 9.1 vCPU-minutes."]}}